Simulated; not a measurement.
{"formula": "Bi6SeO12", "space_group": "R-3", "property": "point defect", "of": {"defect": "interstitial H"}, "method": {"name": "HSE06 supercell at one k-point, with the atoms held where r²SCAN left them after a search in PBEsol, and corrected for its size", "program": "VASP 6.6.1, with our DFT code for the band gap and the permittivities, and pydefect 0.10.1 for the correction", "known_error": "This sort of defect wasn't checked systematically, but donors' levels deeper than 0.1 eV were 0.3 eV from measured ones on average, and anion vacancies' 0.5 eV."}, "notes": ["Charges from +1 to −1 were calculated, in a supercell of 76 atoms whose images lie 10.4 Å apart. There, at one mean-value k-point, away from Γ, VASP relaxed twelve defect structures with PBEsol, and then, with r²SCAN, the best at each charge that the defect held. A relaxation stops, often at its first step in the second functional, once it is predicted to gain under 4 meV more in the first or 8 meV in the second, and that gain is counted. One that runs out of steps may have up to 50 meV left. The size correction (after Kumagai and Oba) uses a static permittivity of 25 to 46 by axis.", "Only its likeliest places were calculated, so a lower one may have been missed. Only the nearest neighbours are listed, so longer bonds may be left out.", "In such a compound of Bi, HSE06's gap may be too wide as well as too narrow, and the levels' depths err with it.", "The remaining notes are on the crystal's structure and ground state.", "With spin–orbit coupling a gap in r²SCAN is usually too narrow, so it needn't be nearer the real one than the gap without."], "caution": "Some of these results are doubtful; see the notes after them.", "structure": {"cell": {"a": 10.412, "c": 9.186}, "sites": [["Bi", "18f", 0.0471, 0.2372, 0.6597], ["Se", "3a", 0, 0, 0], ["O", "18f", 0.0363, 0.161, 0.8894], ["O", "18f", 0.0399, 0.203, 0.3922]], "relaxed_in": "r²SCAN", "starting_structure": "a calculated one from the Alexandria database"}, "values": {"host_band_gap_eV": 3.03, "stable_charges": null, "transition_levels": [{"charges": "+1/-1", "above_valence_band_eV": null, "below_conduction_band_eV": null}]}, "ground_state": {"method": "r²SCAN", "program": "our DFT code", "energy_above_hull_meV_per_atom": 103, "magnetic_order": "none"}, "notes_on_the_results": {"notes": ["VASP then ran HSE06 on two of the defect's structures and on the perfect cell, with the atoms held. Those are the states that were stable in r²SCAN or might become so, and the hybrid hasn't tested any other charge. The valence-band top is the perfect cell's highest level, moved by r²SCAN's step from its k-point to the true top, and the gap of 3.0 eV is HSE06's by our DFT code. These values leave out spin–orbit coupling, which narrows the ground state's gap by 0.13 eV.", "As the Fermi level rises through the gap, the defect's charge seems to go from +1 to −1. (+1/−1) isn't settled: at a charge of 0, the search for a trapped hole found only one that has at most a quarter of its orbital on any one atom, and whose depth this method can't give. Such a carrier can still be a small polaron that one atom shares with its neighbours. By r²SCAN or r²SCAN+rVV10, with the self-interaction taken out, most that we examined had over two thirds of their orbital on seven atoms. Whatever that state's energy, the charges +1 and −1 cross 1.37 eV above the valence-band top and 1.66 eV below the conduction-band bottom, so the acceptor level is at least that deep. The charge of +1 may not be stable at all, since the state at a charge of 0 may lie lower.", "Counting from the valence-band top, the study from r²SCAN's energies, in the same gap, has (+1/−1) unsettled at 1.32 eV.", "At a charge of +1, it has 1 O at 0.97 Å. At a charge of −1, it has 1 O at 0.99 Å, and 3 O atoms have moved 0.6 to 0.7 Å off their sites.", "At a charge of −1, HSE06 leaves a force of 0.7 eV/Å, net of any in the perfect cell, on an atom, so that state might gain up to some tenths of an eV by relaxing.", "The remaining notes are on the crystal's structure and ground state.", "Without spin–orbit coupling, a wide gap in r²SCAN of an oxide of Bi is typically within about 10% of the measured edge of absorption."]}, "run_times": {"this_property": ["Our DFT code, r²SCAN single point, 2 runs (19 atoms): 24 s (54 k-points) and 31 s (144 k-points) on 4 vCPUs.", "Our DFT code, HSE06 single point with band energies (19 atoms, 54 k-points, bands at 2 k-points): 99 s on 16 vCPUs (AMD EPYC).", "Our DFT code, r²SCAN single point with band energies (19 atoms, 80 k-points, bands at 4 k-points): 16 s on 4 vCPUs (Intel Xeon 6975P-C).", "Our DFT code, r²SCAN DFPT Γ-point phonons, permittivity and Born charges with their ground state (19 atoms, 4×4×4 k-mesh, further k-points of its own for the field's response): 3.6 min on 4 vCPUs (Intel Xeon 6975P-C).", "pydefect, finite-size charge corrections, 17 runs: 2 to 6 s each on 4 vCPUs, summing to 62 s.", "Its runs, timed or not, include those on the perfect crystal, and the semilocal search for the defect's structures."]}}